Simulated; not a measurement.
{"formula": "Cs5PuO6", "space_group": "C2/m", "property": "effective masses", "method": {"name": "r²SCAN without spin–orbit coupling or phonons, as the bare bands' conductivity masses, averaged over each edge's carriers at 300 K", "program": "The DFT code and BoltzTraP2 26.3.1", "known_error": "We have no test on magnets or on bands as narrow as its electrons', whose masses depend strongly on the functional, and whose real carriers often hop as small polarons."}, "notes": ["A carrier's mass is the harmonic mean over directions.", "The distance to the next band is the least at one k-point, among the states within 0.1 eV of the edge.", "A density-of-states mass is that of one band with both spins which would hold as many carriers.", "The moments are held in their order, which a real crystal may have lost at 300 K. Another order, even of nearly the same energy, can halve or double a heavy mass.", "In reality an actinide's 5f bands are much changed by spin–orbit coupling and by correlation, which are left out, so the figures for any edge that is made of them are only a rough guide.", "Coordinates of k are in the reciprocal axes of the conventional cell.", "The remaining notes are on the crystal's structure and ground state.", "A partly filled 5f shell has several states in r²SCAN, and a calculation can end in one that is up to 0.1 eV per atom above the lowest, with another gap and another ranking of the magnetic orders.", "r²SCAN puts the filled 5f levels of plutonium too high and the empty ones too low, so the real gap may be much wider than r²SCAN's, as it was by 1.5 to 2 eV in our tests of three dioxides.", "With spin–orbit coupling a gap in r²SCAN is usually too narrow, so it needn't be nearer the real one than the gap without.", "r²SCAN can choose the wrong magnetic order, or give one to a crystal that really has none."], "caution": "The crystal's structure or ground state is in some doubt; see the notes after the results.", "values": {"electron_mass_mₑ": 23, "electron_masses_by_direction_mₑ": {"along b": 20, "at 15° from the normal to the bc plane": 21, "at 15° from c": 31}, "electron_density_of_states_mass_mₑ": 17, "effective_density_of_conduction_states_at_300_K_per_cm3": 1.8e+21, "conduction_bottom_at": "zone-boundary point k = (0, 0, 0.5)", "distance_to_the_next_conduction_band_of_its_spin_eV": 0.0, "distance_to_the_conduction_bottom_of_the_other_spin_eV": 0.17, "hole_mass_mₑ": 2.5, "hole_masses_by_direction_mₑ": {"along [101]": 1.8, "along b": 2.3, "at 2° from [10−1]": 4.5}, "hole_density_of_states_mass_mₑ": 3.4, "effective_density_of_valence_states_at_300_K_per_cm3": 1.6e+20, "valence_top_at": "zone-boundary point k = (0.5, 0.5, −0.5)", "distance_to_the_next_valence_band_of_its_spin_eV": 0.0, "distance_to_the_valence_top_of_the_other_spin_eV": 0.04}, "structure": {"cell": {"a": 7.112, "b": 12.288, "c": 6.87, "beta": 109.9}, "sites": [["Cs", "2a", 0, 0, 0], ["Cs", "4g", 0, 0.3349, 0], ["Cs", "4h", 0, 0.1667, 0.5], ["Pu", "2d", 0, 0.5, 0.5], ["O", "4i", 0.3308, 0, 0.6867], ["O", "8j", 0.1762, 0.3847, 0.681]], "relaxed_in": "r²SCAN", "starting_structure": "a calculated one from the Alexandria database"}, "ground_state": {"method": "r²SCAN", "program": "dft", "energy_above_hull_meV_per_atom": 0, "magnetic_order": "ferromagnetic", "kind_of_order_is_decided_in_this_method": false}, "notes_on_the_results": {"notes": ["The remaining notes are on the crystal's structure and ground state.", "The ground state's moments on plutonium are the spins alone, without the orbital moments that spin–orbit coupling brings. The real moments on plutonium, and their order, may be quite different, or they may vanish.", "The magnetic order is undecided, since the lowest states are too close to rank with confidence."]}, "run_times": {"this_property": ["r²SCAN single point with band energies, 5 runs (12 atoms, 162 k-points, spin-polarised): from 27 s (bands at 64 k-points) to 62 s (bands at 320 k-points) on 16 vCPUs, summing to 3.4 min.", "BoltzTraP2, band interpolation and Boltzmann transport (12 atoms, 21 bands, 589 irreducible k-points): 12 s on 4 vCPUs (AMD EPYC).", "Together these used 56 vCPU-minutes."]}}